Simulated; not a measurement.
{"formula": "C4H5N9Zn", "space_group": "P2_1/c", "property": "relaxed structure and formation energy", "method": {"name": "r²SCAN+rVV10", "program": "dft", "known_error": "On molecular and organic crystals with hydrogen in our tests, none with a Hubbard U, it put 14 formation energies 0.1 eV per atom below their measured enthalpies, and made volumes 5% too small, on average. Its competing phases and elements may have used any of our builds. Put on one zero, their energies agreed within 0.13 meV per atom in nine of ten, but about one magnetic run in fifty ended in another state."}, "notes": ["The hull is built from a list of measured and predicted phases of these elements, in the same method. Most of those were relaxed by a learned potential and then loosely by DFT, which in a few left the potential's cell as it was.", "The formation energy leaves out zero-point energy, which matters with so much hydrogen, and in our tests those of compounds rich in N–H bonds lay 0.06 to 0.19 eV per atom below their measured enthalpies.", "An organic compound can lie far above the hull and still keep, since its bonds change only over high barriers.", "The groups are judged by their atoms' distances, and leave out bonds to metals.", "A label such as C1 counts that element's sites, in the structure's order.", "The formation energy is relative to hcp Zn, graphite, N₂ molecules and H₂ molecules.", "Our list of phases has no other structure of this formula, so none was compared.", "The gap in r²SCAN+rVV10 is typically 20 to 30% too narrow, by our tests."], "values": {"formation_energy_eV_per_atom": 0.049, "energy_above_hull_meV_per_atom": 242, "cohesive_energy_eV_per_atom": 4.55, "band_gap_eV": 4.32, "gap_is_direct": false, "least_direct_gap_eV": 4.39, "density_g_per_cm3": 1.97, "volume_Å3_per_atom": 10.84, "magnetic_order": "none", "covalent_groups_of_non_metals_per_formula_unit": {"C4H5N9": 1}, "dimensions_of_bonding": 2, "is_polar": false, "nearest_neighbours_Å": {"N–H": 1.02, "C–H": 1.09, "N–N": 1.29, "C–N": 1.33, "Zn–N": 1.98}, "neighbours": {"Zn": "5 N (4 at 1.98 to 2.08 and 1 at 2.51 Å) [distorted ZnN₅ trigonal bipyramid; 1 more N at 2.89 Å]", "C1 and C3": "2 N at 1.33 Å (109 to 111° apart) and 1 C at 1.49 Å", "C2 and C4": "2 H at 1.09 to 1.10 Å (107 to 108° apart), 1 N at 1.46 to 1.47 Å and 1 C at 1.49 Å (N–C–C 108 to 110°)", "N1, N2 and N3": "1 C at 1.33 Å, 1 N at 1.34 to 1.36 Å (C–N–N 106 to 107°) and 1 Zn at 1.98 to 1.99 Å", "N4, N6 and N9": "2 N at 1.29 to 1.36 Å (109 to 110° apart)", "N5": "2 N at 1.31 and 1.34 Å (109° apart) and 1 Zn at 2.08 Å", "N7": "1 H at 1.02 Å, 2 C at 1.46 and 1.47 Å (C–N–C 114°) and 1 Zn at 2.51 Å", "N8": "1 C at 1.33 Å and 1 N at 1.33 Å (C–N–N 105°)", "H1, H2, H4 and H5": "1 C at 1.09 to 1.10 Å", "H3": "1 N at 1.02 Å, facing 1 N at 2.28 Å (N–H···N 147°)"}, "shortest_distances_of_other_pairs_Å": {"Zn–Zn": 3.87}, "lowest_mixture_of_other_formulas": [{"formula": "ZnCN3H3", "space_group": "Cm", "share_of_atoms": 0.421, "formation_energy_eV_per_atom": -0.291, "structure_is_from": "our own calculations"}, {"formula": "C3H6N6", "space_group": "P2_1/c", "share_of_atoms": 0.263, "formation_energy_eV_per_atom": -0.23}, {"formula": "N2", "space_group": "P4_2/mnm", "share_of_atoms": 0.21, "formation_energy_eV_per_atom": -0.047, "structure_is_from": "the Materials Project"}, {"formula": "C", "share_of_atoms": 0.105}], "energy_above_that_mixture_meV_per_atom": 242}, "measured": ["The calculation began from the structure of COD 7225975 (Wang et al., CrystEngComm, 2016, doi:10.1039/C6CE01311B).", "Measured: volume 11.71 Å³/atom (296 K, diffraction)."], "structure": {"cell": {"a": 7.669, "b": 13.681, "c": 10.192, "beta": 129.6}, "sites": [["Zn", "4e", 0.0185, 0.1363, 0.4586], ["C", "4e", 0.016, 0.7462, 0.7954], ["C", "4e", 0.2111, 0.6958, 0.8259], ["C", "4e", 0.4375, 0.571, 0.3167], ["C", "4e", 0.4578, 0.6633, 0.4025], ["N", "4e", 0.0784, 0.2287, 0.634], ["N", "4e", 0.0969, 0.1818, 0.3172], ["N", "4e", 0.246, 0.5472, 0.1635], ["N", "4e", 0.2548, 0.2085, 0.2075], ["N", "4e", 0.2819, 0.0418, 0.6305], ["N", "4e", 0.2647, 0.1548, 0.316], ["N", "4e", 0.3088, 0.7383, 0.2748], ["N", "4e", 0.4104, 0.5002, 0.6224], ["N", "4e", 0.4871, 0.0699, 0.7587], ["H", "4e", 0.1506, 0.6304, 0.7458], ["H", "4e", 0.3324, 0.671, 0.9583], ["H", "4e", 0.3954, 0.721, 0.7493], ["H", "4e", 0.3651, 0.1854, 0.0093], ["H", "4e", 0.4034, 0.6481, 0.477]], "relaxed_in": "r²SCAN+rVV10", "before_relaxation": {"source": "a measured one from the Crystallography Open Database", "space_group": "P2_1/c", "cell": {"a": 7.776, "b": 13.987, "c": 10.203, "beta": 126.69}, "sites": [["Zn", "4e", 0.0129, 0.1355, 0.4492], ["C", "4e", 0.025, 0.7466, 0.8054], ["C", "4e", 0.2294, 0.7057, 0.8451], ["C", "4e", 0.4204, 0.5654, 0.2966], ["C", "4e", 0.4475, 0.6514, 0.3925], ["N", "4e", 0.0696, 0.225, 0.6242], ["N", "4e", 0.0937, 0.1882, 0.3113], ["N", "4e", 0.235, 0.5453, 0.1548], ["N", "4e", 0.2543, 0.2214, 0.2048], ["N", "4e", 0.2667, 0.0417, 0.6111], ["N", "4e", 0.2672, 0.1703, 0.3156], ["N", "4e", 0.3105, 0.7292, 0.2801], ["N", "4e", 0.4353, 0.5038, 0.6585], ["N", "4e", 0.4609, 0.0702, 0.7216], ["H", "4e", 0.2031, 0.6429, 0.7961], ["H", "4e", 0.3344, 0.6993, 0.9626], ["H", "4e", 0.371, 0.738, 0.757], ["H", "4e", 0.4036, 0.1715, 0.0405], ["H", "4e", 0.408, 0.6365, 0.4642]]}}, "notes_on_the_results": {"notes": ["DFT reaches this structure both by itself and after a learned potential has taken the relaxation's first steps. No distortion of lower symmetry was looked for, except any that an order of spins or orbitals brings, so the crystal may be unstable against one.", "Its volume ends 7% smaller than in the measured structure from which it began. The calculation leaves out thermal and zero-point expansion.", "The strongest bonds, judged by their lengths, form layers, and the shortest contact between those is N–H at 2.28 Å. Between atoms other than H it is C–N at 3.11 Å.", "No moments survive from a start with parallel spins.", "The band gap is indirect, from the zone-boundary point k = (0.5, 0, 0) to Γ. The least direct gap lies at a point near k = (0.08, 0, 0.22). Here k is in the reciprocal axes of the conventional cell."]}, "run_times": {"relaxation_and_ground_state": ["The learned potential PET-MAD, first guess at the structure, which DFT may not use (76 atoms): 46 s on 4 vCPUs (AMD EPYC).", "r²SCAN+rVV10 single point, 2 runs (76 atoms, 12 k-points, spin-polarised): 18 to 20 s each on 16 vCPUs (AMD EPYC).", "r²SCAN+rVV10 relaxation, 4 runs (76 atoms): from 22 s (8 k-points, 6 steps) to 46 s (12 k-points, 14 steps) on 16 vCPUs (AMD EPYC), summing to 2.3 min.", "r²SCAN+rVV10 single point with band energies, 2 runs (76 atoms, 12 k-points): 17 s (bands at 15 k-points) and 42 s (bands at 74 k-points) on 16 vCPUs (AMD EPYC).", "Together these used 66 vCPU-minutes."]}}